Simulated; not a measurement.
{"formula": "Au3In2Ga", "space_group": "C2/c", "property": "orbital make-up of the electronic states", "method": {"name": "r²SCAN, with Löwdin's projections of the states", "program": "our DFT code", "known_error": "In our tests on 61 crystals, our DFT code and VASP agreed within 0.05 eV on a centre and 1 point on a share nine times in ten, but another choice of orbitals often changes a share by 10 to 60% of itself, and typically moves a centre by 0.1 eV, or by 0.3 for an early metal's d and 0.7 for a metal's p."}, "notes": ["Our DFT code projects the states on free atoms' orbitals, made orthogonal by Löwdin's method, and our own script averages over energy, so counts and shares are approximate.", "A shell's centre is the mean energy of the middle 80% of its filled states, over all its element's atoms, and its marks are the means around their 10% and 90% points. Its count includes its share of the bonds, so a formally empty shell has one too.", "Energies are from the Fermi level, and states are counted down to −12 eV, or −17 for In 5s, In 5p, Ga 4s and Ga 4p. A shell may have gaps between its marks, so its centre is a mean and needn't be a level. Weight in a distant band can pull a mark far out, and the centre too.", "Densities of states are of both spins, and are converged to about 5%, except beside narrow peaks and in dips. Those at the Fermi level are averaged over about 0.1 eV, so beside a steep edge they take in its tail.", "The rest of the states lies in shells that aren't named, such as most elements' outer s, or in no orbital, as between the atoms. Most metals' empty p shells aren't projected on, so their neighbours' counts and shares take in part of that weight.", "These states are calculated without spin–orbit coupling, which would split Au 5d and In 5p."], "values": {"filled_shells": {"Au 5d": {"electrons_per_atom": 9.6, "centre_eV": -4.85, "lower_mark_eV": -6.0, "upper_mark_eV": -3.7}, "In 5s": {"electrons_per_atom": 1.4, "centre_eV": -5.11, "lower_mark_eV": -8.1, "upper_mark_eV": -0.9}, "In 5p": {"electrons_per_atom": 1.8, "centre_eV": -3.79, "lower_mark_eV": -7.7, "upper_mark_eV": -0.6}, "Ga 4s": {"electrons_per_atom": 1.5, "centre_eV": -6.19, "lower_mark_eV": -9.2, "upper_mark_eV": -1.1}, "Ga 4p": {"electrons_per_atom": 2.1, "centre_eV": -4.0, "lower_mark_eV": -7.3, "upper_mark_eV": -0.5}}, "states_at_the_fermi_level_per_eV_per_atom": 0.39, "mean_states_per_eV_per_atom_in_ranges_from_the_fermi_level": {"−1.5 to 0 eV": 0.32, "−0.3 to 0 eV": 0.35, "0 to 0.3 eV": 0.38, "0 to 1.5 eV": 0.36}, "shares_at_the_fermi_level_percent": {"In 5p": 31, "Ga 4p": 22, "In 5s": 15, "Au 5d": 11, "Ga 4s": 5, "the rest": 15}, "states_at_the_fermi_level_per_eV_per_atom_of_its_element": {"Au 5d": 0.088, "In 5s": 0.18, "In 5p": 0.36, "Ga 4s": 0.12, "Ga 4p": 0.51}}, "structure": {"cell": {"a": 6.557, "b": 12.377, "c": 6.763, "beta": 113.18}, "sites": [["Au", "4c", 0.25, 0.25, 0], ["Au", "8f", 0.1869, 0.0776, 0.4596], ["In", "4e", 0, 0.283, 0.25], ["In", "4e", 0, 0.5696, 0.25], ["Ga", "4e", 0, 0.8972, 0.25]], "relaxed_in": "r²SCAN", "starting_structure": "a calculated one from the Alexandria database"}, "ground_state": {"method": "r²SCAN", "program": "our DFT code", "energy_above_hull_meV_per_atom": 60, "magnetic_order": "none"}, "notes_on_the_results": {"notes": ["Within 1.5 eV of the Fermi level the density of states, per eV and atom and averaged over about 0.1 eV, is highest (0.39) at +1.30 eV. Within 1.5 eV of the Fermi level it is lowest (0.30) at −0.90 eV.", "The remaining notes are on the crystal's structure and ground state.", "Another structure of this formula, one from Alexandria in space group Cmcm, lies 50 meV per atom below the crystal."]}, "run_times": {"this_property": ["Our DFT code, r²SCAN single point with density of states (12 atoms, 294 k-points, 1,584-point k-mesh for the density of states): 2.2 min on 16 vCPUs (Intel Xeon)."]}}